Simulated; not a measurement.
{"formula": "Sc2PdSi2", "space_group": "C2/m", "property": "magnetic moments under pressure", "method": {"name": "r²SCAN, from cells of slightly less and more volume with the shape and atoms relaxed, at 0 K", "program": "dft", "known_error": "In our tests of r²SCAN on three strongly magnetic metals, the net moment's fall with pressure was within 12% of the measured one in two of them, but three times too small in YFe₂, and in 29 crystals whose d ln m/d ln V was 1 or more, another meta-GGA found no magnetic order in half, and typically differed by a factor of two in the rest."}, "notes": ["The remaining notes are on the crystal's structure and ground state.", "r²SCAN can give a metal moments that are too large, or that the real one lacks, and can choose the wrong order."], "structure": {"cell": {"a": 10.097, "b": 4.057, "c": 9.551, "beta": 117.95}, "sites": [["Sc", "4i", 0.0033, 0, 0.1788], ["Sc", "4i", 0.1835, 0, 0.6026], ["Pd", "4i", 0.2781, 0, 0.1375], ["Si", "4i", 0.3681, 0, 0.9307], ["Si", "4i", 0.4773, 0, 0.615]], "relaxed_in": "r²SCAN", "starting_structure": "a calculated one from the Alexandria database"}, "values": {"log_moment_slope_with_log_volume": 0.73, "hydrostatic_bulk_modulus_GPa": 122}, "ground_state": {"method": "r²SCAN", "program": "dft", "energy_above_hull_meV_per_atom": 13, "magnetic_order": "ferromagnetic"}, "notes_on_the_results": {"notes": ["With 2% less and more volume (steps of 0.02 in ln V), and the shape and atoms relaxed, in the same magnetic order, the pressure changes by +2.55 and −2.33 GPa, which is a bulk modulus of 122 GPa. Each 1% of volume changes a by 0.32%, b by 0.32% and c by 0.38%, and the angles too.", "The integral of the spin density's size, which is 0.12 μB per atom, changes by −1.42% when squeezed and by +1.51% when stretched, so d ln m/d ln V is 0.73. The net moment changes by −0.006 and +0.007 μB per formula unit."]}, "run_times": {"this_property": ["r²SCAN relaxation in a fixed cell, 7 runs (10 atoms, 540 k-points, spin-polarised): from 41 s (3 steps) to 60 s (4 steps) on 16 vCPUs (AMD EPYC), summing to 5.8 min."]}}